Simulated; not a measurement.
{"formula": "LaPt2CuGa", "space_group": "I-4m2", "property": "plasma frequency and Fermi velocity", "method": {"name": "r²SCAN", "program": "The DFT code and BoltzTraP2 26.3.1", "known_error": "In our tests on 28 metals, its plasma frequencies missed the measured ones by 13% in the median and were mostly too high, most of all in the magnets Fe and FeSn, at 1.7 and 2.6 times the measured."}, "notes": ["BoltzTraP2 interpolated the bands from 187 irreducible k-points. The sums over the Fermi surface are at 300 K, without spin–orbit coupling. The plasma frequency is Drude's, unscreened. All electrons are taken to have one mean free path λ, which isn't calculated. Correlations that make electrons heavier are left out."], "values": {"plasma_frequency_eV": 5.08, "rms_fermi_velocity_1e5_m_per_s": 6.59, "resistivity_times_mean_free_path_1e-16_ohm_m2": 13.0, "lowest_plasma_frequency_eV": 4.1, "highest_plasma_frequency_eV": 5.5, "resistivity_times_mean_free_path_along_best_axis_1e-16_ohm_m2": 11.0, "resistivity_times_mean_free_path_along_worst_axis_1e-16_ohm_m2": 20.2}, "structure": {"cell": {"a": 4.093, "c": 11.441}, "sites": [["La", "2a", 0, 0, 0], ["Pt", "4e", 0, 0, 0.3824], ["Cu", "2c", 0, 0.5, 0.25], ["Ga", "2d", 0, 0.5, 0.75]], "relaxed_in": "r²SCAN", "starting_structure": "a calculated one from the Alexandria database"}, "ground_state": {"method": "r²SCAN", "program": "dft", "energy_above_hull_meV_per_atom": 63, "magnetic_order": "none"}, "notes_on_the_results": {"notes": ["The plasma frequency is 5.50 eV in the ab plane and 4.10 along c, with a root mean square of 5.08. On their own k-mesh, these sums have 0.43 states per eV and atom at the Fermi level.", "The resistivity times λ is 11.0 × 10⁻¹⁶ Ω m² in the ab plane and 20.2 along c, with a harmonic mean of 13.0."]}, "run_times": {"this_property": ["r²SCAN single point with band energies, 3 runs (5 atoms, 512 k-points): from 14 s (bands at 87 k-points) to 29 s (bands at 320 k-points) on 4 vCPUs (AMD EPYC), summing to 59 s.", "BoltzTraP2, band interpolation and Boltzmann transport, 2 runs (5 atoms, 5 bands): 9 s (87 irreducible k-points) and 9 s (187 irreducible k-points) on 4 vCPUs (Intel Xeon).", "Together these used 5.1 vCPU-minutes."]}}